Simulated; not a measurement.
{"formula": "Fr5AmO6", "space_group": "C2/m", "property": "electric field gradients and quadrupole couplings", "method": {"name": "r²SCAN", "program": "dft", "known_error": "In our tests on 74 crystals, none a known magnet or with a U, 83 quadrupole couplings lay typically 10% from the measured ones, but small ones can be far off, and in four salts with nearly degenerate d orbitals Fe's Mössbauer splittings were mostly 1.6 to 3 times too large."}, "notes": ["The gradients are for atoms at rest. Vzz is the tensor's principal value of largest size. A coupling is the size of eQVzz/h, for the isotope's tabulated quadrupole moment Q (Stone, IAEA, INDC(NDS)-0833, 2021). A site's number counts its element's sites in the structure's order.", "Spin–orbit coupling is left out, which can move the gradients at and beside Am. In our tests it moved some heavy elements' by next to nothing, and Bi's in Bi₂Se₃ by over half.", "We haven't compared a gradient at Fr1, Fr2 and Fr3 with measurement, so the known error doesn't cover it.", "The gradients are those of the magnetic state, whose order, uneven filling of the orbitals or slight distortion can give a site a gradient or an asymmetry that the structure's symmetry forbids. Where it makes a site's atoms differ, the largest is given. An NQR line leaves out the hyperfine field of that order, which would split it.", "The remaining notes are on the crystal's structure and ground state.", "Nearly all the compounds of Am and Fr from which the hull is built are copies of like elements' compounds, so a missing competing phase is likelier than usual.", "A partly filled 5f shell has several states in r²SCAN, and a calculation can end in one that is up to 0.1 eV per atom above the lowest, with another gap and another ranking of the magnetic orders. In our tests against measurement, r²SCAN bound trivalent americium too weakly, by about 0.8 eV for each Am atom, and tetravalent by 0.4. So it can make americium divalent where it really isn't.", "The ground state's moments on americium are the spins alone, without the orbital moments that spin–orbit coupling brings. In trivalent americium, the usual kind, the orbital moment cancels the spin, so americium may really have no moment.", "r²SCAN puts the filled 5f levels of americium too high and the empty ones too low, so the real gap may be much wider than r²SCAN's, as it was by 1.5 to 2 eV in our tests of three dioxides.", "r²SCAN can choose the wrong magnetic order, or give one to a crystal that really has none."], "caution": "Some of these results are doubtful; see the notes after them.", "structure": {"cell": {"a": 7.225, "b": 12.658, "c": 6.984, "beta": 109.22}, "sites": [["Fr", "2a", 0, 0, 0], ["Fr", "4g", 0, 0.3375, 0], ["Fr", "4h", 0, 0.1665, 0.5], ["Am", "2d", 0, 0.5, 0.5], ["O", "4i", 0.3317, 0, 0.6905], ["O", "8j", 0.1727, 0.3887, 0.6766]], "relaxed_in": "r²SCAN", "starting_structure": "a guess, made by putting other elements into another crystal's structure, with its cell estimated from like compounds, by learned potentials and a fit to DFT's volumes"}, "values": {"sites": {"Fr1": {"Vzz_1e21_V_per_m2": -62.0, "asymmetry": 0.16}, "Fr2": {"Vzz_1e21_V_per_m2": -38.7, "asymmetry": 0.36}, "Fr3": {"Vzz_1e21_V_per_m2": 42.3, "asymmetry": 0.04}, "Am": {"Vzz_1e21_V_per_m2": null}, "O1": {"Vzz_1e21_V_per_m2": 5.84, "asymmetry": 0.7, "Vzz_axis": "towards a neighbouring Am", "isotope": "17O", "quadrupole_coupling_size_MHz": 3.62, "highest_NQR_line_MHz": 1.01}, "O2": {"Vzz_1e21_V_per_m2": 6.1, "asymmetry": 0.46, "Vzz_axis": "towards a neighbouring Am", "isotope": "17O", "quadrupole_coupling_size_MHz": 3.78, "highest_NQR_line_MHz": 1.09}}}, "ground_state": {"method": "r²SCAN", "program": "dft", "energy_above_hull_meV_per_atom": 0, "magnetic_order": "ferromagnetic", "kind_of_order_is_decided_in_this_method": false}, "notes_on_the_results": {"notes": ["In 10²¹ V/m², Vzz comes out as −12.2 (asymmetry 0.91) at Am. That isn't given as a value, since the f shell may be partly filled, and this calculation can't be relied on for which of its orbitals are filled.", "By Löwdin's projections, O1's p orbital along the axis of Vzz holds 1.56 electrons, and the two across it 1.71 each on average; O2's p orbital along the axis of Vzz holds 1.53 electrons, and the two across it 1.69 each on average. These counts move charge from anions to cations, so they compare only between sites with like neighbours, and to about 0.03 electron. In our tests an imbalance of under 0.2 electron followed the gradient poorly.", "Where the asymmetry is near 1, Vzz's sign and axis say little.", "The remaining notes are on the crystal's structure and ground state.", "The magnetic order is undecided, since the lowest states are too close to rank with confidence.", "The gap depends on the order: in r²SCAN and on the same k-points, another state, with opposed spins and no net moment, has a gap that is 0.08 eV wider.", "Spin–orbit coupling takes the ground state's largest spin moment from 2.49 to 0.22 μB."]}, "run_times": {"this_property": ["r²SCAN single point with electric field gradients (12 atoms, 120 k-points, spin-polarised): 38 s on 16 vCPUs (Intel Xeon).", "r²SCAN single point (12 atoms, 120 k-points, spin-polarised): 49 s on 16 vCPUs (AMD EPYC).", "Together these used 23 vCPU-minutes."]}}